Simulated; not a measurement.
{"formula": "K2ZnBr4", "space_group": "P2_1", "property": "Seebeck coefficient against doping and temperature", "of": {"carriers": "holes"}, "method": {"name": "Boltzmann equation at a constant relaxation time, on HSE06's bands with spin–orbit coupling, as our own script fitted them to its levels and r²SCAN's", "program": "The DFT code and BoltzTraP2 26.3.1", "known_error": "In our only tests with gaps over 1 eV in r²SCAN, on three oxides and TiCoSb, whose gaps reach 2.2 eV, it fell short of all 14 measured coefficients, typically by a third."}, "notes": ["BoltzTraP2 interpolated the bands from 178 k-points that symmetry leaves distinct, and misses further points near the edges by about 1 meV.", "Each mass is that of one parabolic band with as many holes and the same conductivity or Seebeck coefficient.", "While one sign of carrier conducts, the coefficient depends on how the relaxation time changes with energy, and not on its length. The second set of values has scattering in proportion to the density of states, which in doped crystals missed measurements by more, nearly always falling short, and sometimes had the wrong sign.", "The highest power factor is sought among the dopings of 10¹⁷ to 10²¹ per cm³ that give the coefficient the carriers' own sign, and leave the Fermi level within 0.5 eV of the gap.", "Doping only moves the Fermi level in the static crystal's bands, which is crude at 10²¹ per cm³. Phonon drag and polarons are left out, and whether the crystal can be so doped or so heated isn't calculated.", "The remaining notes are on the crystal's structure and ground state.", "The gap of a halide in r²SCAN+rVV10 is typically 25 to 35% too narrow, by our tests."], "caution": "Some of these results are doubtful; see the notes after them.", "structure": {"cell": {"a": 7.167, "b": 7.399, "c": 8.934, "beta": 108.71}, "sites": [["K", "2a", 0.2124, 0, 0.05], ["K", "2a", 0.2704, -0.0021, 0.571], ["Zn", "2a", 0.2189, 0.5308, 0.7961], ["Br", "2a", 0.0181, 0.2634, 0.7427], ["Br", "2a", 0.0241, 0.2702, 0.2703], ["Br", "2a", 0.4006, 0.5582, 0.073], ["Br", "2a", 0.419, 0.5506, 0.6272]], "relaxed_in": "r²SCAN+rVV10", "starting_structure": "a measured one from the Crystallography Open Database"}, "values": {"net_doping_per_cm3": [1e+18, 1e+19, 1e+20, 1e+21], "seebeck_coefficient_microvolt_per_K": {"300 K": [579, 382, 197, 69], "600 K": [682, 484, 290, 119], "900 K": [732, 534, 337, 149]}, "seebeck_coefficient_with_scattering_by_density_of_states_microvolt_per_K": {"300 K": [503, 307, 129, 18], "600 K": [608, 410, 218, 59], "900 K": [667, 469, 273, 93]}, "seebeck_coefficient_by_axis_microvolt_per_K": {"best conducting": {"300 K": [585, 388, 203, 73], "600 K": [687, 489, 294, 120], "900 K": [734, 536, 338, 148]}, "second": {"300 K": [558, 361, 176, 33], "600 K": [654, 456, 262, 103], "900 K": [718, 520, 324, 150]}, "third": {"300 K": [540, 343, 152, 57], "600 K": [651, 453, 262, 138], "900 K": [739, 541, 347, 185]}}, "conductivity_over_relaxation_time_1e18_per_ohm_m_s": {"300 K": [0.02, 0.2, 1.8, 13], "600 K": [0.015, 0.15, 1.4, 11], "900 K": [0.011, 0.11, 1.1, 8.9]}, "conductivity_over_relaxation_time_by_axis_1e18_per_ohm_m_s": {"best conducting": {"300 K": [0.048, 0.48, 4.5, 34], "600 K": [0.037, 0.37, 3.6, 29], "900 K": [0.028, 0.28, 2.8, 23]}, "second": {"300 K": [0.0082, 0.081, 0.72, 3.3], "600 K": [0.0049, 0.049, 0.46, 2.9], "900 K": [0.0033, 0.033, 0.32, 2.4]}, "third": {"300 K": [0.0034, 0.033, 0.28, 0.98], "600 K": [0.0018, 0.018, 0.16, 1.0], "900 K": [0.0013, 0.013, 0.12, 1.0]}}, "fermi_level_below_the_valence_band_top_eV": {"300 K": [-0.11, -0.05, 0.02, 0.14], "600 K": [-0.29, -0.17, -0.04, 0.12], "900 K": [-0.49, -0.31, -0.13, 0.08]}, "conductivity_mass_in_electron_masses": {"300 K": [1.4, 1.4, 1.5, 2.2], "600 K": [1.9, 1.9, 2.0, 2.5], "900 K": [2.6, 2.6, 2.6, 3.2]}, "seebeck_mass_in_electron_masses": {"300 K": [1.9, 1.9, 2.0, 2.4], "600 K": [2.1, 2.2, 2.2, 2.2], "900 K": [2.1, 2.1, 2.1, 2.0]}, "highest_power_factor_over_relaxation_time_1e10_W_per_m_K2_s": {"300 K": 7.7, "600 K": 17, "900 K": 21}, "doping_at_that_power_factor_per_cm3": {"300 K": 2e+20, "600 K": 5e+20, "900 K": 7e+20}, "seebeck_coefficient_at_that_power_factor_microvolt_per_K": {"300 K": 147, "600 K": 163, "900 K": 182}, "gap_of_these_bands_eV": 4.92}, "ground_state": {"method": "r²SCAN+rVV10", "program": "dft", "energy_above_hull_meV_per_atom": 0, "magnetic_order": "none"}, "notes_on_the_results": {"notes": ["The bands are r²SCAN's, corrected by a fit to HSE06's own levels at 36 k-points. Near the edges the fit misses a point that is left out of it by about 1 meV, on average.", "The bands have a gap of 4.92 eV, against a gap of 4.32 eV in r²SCAN with spin–orbit coupling.", "Within 0.3 eV of their top, the valence bands have maxima at Γ (one valley), at the zone-boundary point k = (0, 0, 0.5) (one valley, 0.15 eV lower) and at Γ (one valley, 0.22 eV lower). Here k is in the reciprocal axes of the conventional cell. Valleys with a barrier of under 15 meV between them count as one.", "The values without an axis are for grains of all orientations side by side. In so low a symmetry the axes are the conductivity's principal ones, which are found anew at each doping and temperature. It can conduct under 5% as well along the third as it does at best, so the coefficient there is of little use."]}, "run_times": {"this_property": ["r²SCAN single point (14 atoms, 24 k-points): 12 s on 4 vCPUs (AMD EPYC).", "r²SCAN single point (14 atoms, 90 k-points): 12 s on 16 vCPUs (AMD EPYC).", "r²SCAN single point with band energies (14 atoms, 24 k-points, bands at 73 k-points): 16 s on 16 vCPUs (AMD EPYC).", "r²SCAN single point with band energies (14 atoms, 24 k-points, bands at 5 k-points): 26 s on 4 vCPUs (Intel Xeon).", "r²SCAN+SOC single point with band energies, 5 runs (14 atoms, 24 k-points): from 17 s (bands at 6 k-points) to 66 s (bands at 106 k-points) on 16 vCPUs (AMD EPYC), summing to 3.0 min.", "Gaussian-process model of a hybrid's correction to the bands, 3 runs: 1 to 2 s each on 4 vCPUs (AMD EPYC), summing to 5 s.", "HSE06+SOC single point with band energies, 2 runs (14 atoms, 12 k-points, light settings): 83 s (bands at 12 k-points) and 2.5 min (bands at 18 k-points) on 32 vCPUs (AMD EPYC).", "BoltzTraP2, band interpolation and Boltzmann transport (14 atoms, 32 bands, 178 irreducible k-points): 6 s on 4 vCPUs (AMD EPYC).", "BoltzTraP2, band interpolation and search for valleys (14 atoms, 32 bands, 178 irreducible k-points): 2 s on 4 vCPUs (AMD EPYC).", "Together these used 3.0 vCPU-hours."]}}